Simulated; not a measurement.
{"formula": "AuPb2", "space_group": "I4/mcm", "property": "Bader charges", "method": {"name": "r²SCAN, with Bader's analysis of the density", "program": "our DFT code", "known_error": "In our tests on over 100 crystals, our DFT code's and VASP's mean charges of an element differed by 0.01 e in the median, and by about 0.3 e at most, in perchlorates, where our DFT code's match a calculation with all the electrons."}, "notes": ["A Bader charge is not an oxidation state: in a salt it's usually smaller, and in an alloy it also counts how the atoms share the space.", "Our own script averages the atoms' charges, and gives any maximum of the density on a bond between two like atoms of a non-metal or metalloid to those atoms.", "Electrons between the atoms, as in an electride, count as an atom's unless the density has a maximum there.", "The values leave out spin–orbit coupling."], "caution": "The crystal's structure or ground state is in some doubt; see the notes after the results.", "values": {"mean_charges_e": {"Au": -0.59, "Pb": 0.29}, "mean_basin_volumes_Å3": {"Au": 23.4, "Pb": 27.6}}, "structure": {"cell": {"a": 7.403, "c": 5.742}, "sites": [["Au", "4a", 0, 0, 0.25], ["Pb", "8h", 0.1602, 0.6602, 0]], "relaxed_in": "r²SCAN", "starting_structure": "a measured one from the Crystallography Open Database"}, "ground_state": {"method": "r²SCAN", "program": "our DFT code", "energy_above_hull_meV_per_atom": 0, "magnetic_order": "none"}, "notes_on_the_results": {"notes": ["The remaining notes are on the crystal's structure and ground state.", "Learned potentials relaxed some other structures of this formula and put them higher, and DFT didn't calculate them, so one may still be lower."]}, "run_times": {"this_property": ["Our DFT code, r²SCAN single point with Bader charges (6 atoms, 9×9×9 k-mesh): 16 s on 4 vCPUs (AMD EPYC)."]}}